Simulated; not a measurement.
{"formula": "LaAl12O19", "space_group": "P6_3mc", "property": "relaxed structure and formation energy", "method": {"name": "r²SCAN", "program": "dft", "known_error": "On oxides and halides in our tests, it missed measured formation enthalpies by 0.07 eV per atom and volumes by 1% on average. Its competing phases and elements may have used any of our builds. Put on one zero, their energies agreed within 0.13 meV per atom in nine of ten, but about one magnetic run in fifty ended in another state."}, "notes": ["The hull is built from a list of measured and predicted phases of these elements, in the same method. Most of those were relaxed by a learned potential and then loosely by DFT, which in a few left the potential's cell as it was.", "The states at the Fermi level are averaged over about 0.1 eV.", "A label such as Al1 counts that element's sites, in the structure's order.", "The formation energy is relative to double hcp La, fcc Al and O₂ molecules.", "Our list of phases has no other structure of this formula, so none was compared.", "The relaxed crystal is itself among the listed phases, one from the Materials Project.", "Without a U, r²SCAN can turn an insulating oxide or halide with moments into a metal.", "r²SCAN can give a metal moments that are too large, or that the real one lacks, and can choose the wrong order."], "caution": "Some of these results are doubtful; see the notes after them.", "values": {"formation_energy_eV_per_atom": -3.256, "energy_above_hull_meV_per_atom": 68, "cohesive_energy_eV_per_atom": 6.41, "band_gap_eV": 0.0, "states_at_fermi_level_per_eV_per_atom": 0.11, "unenhanced_sommerfeld_coefficient_mJ_per_K2_per_mol_of_atoms": 0.25, "density_g_per_cm3": 4.26, "volume_Å3_per_atom": 9.35, "magnetic_order": "ferromagnetic", "kind_of_order_is_decided_in_this_method": false, "net_moment_μB_per_formula_unit": 0.66, "dimensions_of_bonding": 3, "is_polar": true, "nearest_neighbours_Å": {"Al–O": 1.78, "La–O": 2.72}, "neighbours": {"La": "12 O (3 at 2.72, 3 at 2.77 and 6 at 2.80 Å) [LaO₁₂ anticuboctahedron]", "Al1": "5 O (3 at 1.78, 1 at 1.93 and 1 at 2.62 Å)", "Al2, Al7 and Al8": "6 O at 1.82 to 2.01 Å [AlO₆ octahedron, uneven bonds, angles 81 to 100°]", "Al3 and Al6": "4 O at 1.80 to 1.83 Å [AlO₄ tetrahedron]", "Al4 and Al5": "6 O at 1.88 to 1.99 Å [AlO₆ octahedron, angles 79 to 98°]", "O1": "4 Al (3 at 1.88 and 1 at 1.93 Å)", "O2": "4 Al (3 at 1.82 and 1 at 2.62 Å)", "O3, O4, O5 and O6": "4 Al at 1.80 to 2.01 Å", "O7": "3 Al (1 at 1.78, 1 at 1.97 and 1 at 1.99 Å) and 2 La at 2.80 Å", "O8 and O9": "3 Al at 1.83 to 1.88 Å and 1 La at 2.72 to 2.77 Å"}, "shortest_distances_of_other_pairs_Å": {"Al–Al": 2.65, "La–Al": 3.24}, "lowest_mixture_of_other_formulas": [{"formula": "Al2O3", "space_group": "R-3c", "share_of_atoms": 0.846, "formation_energy_eV_per_atom": -3.308, "structure_is_from": "the Materials Project"}, {"formula": "LaAlO3", "space_group": "R-3c", "share_of_atoms": 0.143, "formation_energy_eV_per_atom": -3.617, "structure_is_from": "the Materials Project"}, {"formula": "LaAl3", "space_group": "P6_3/mmc", "share_of_atoms": 0.01, "formation_energy_eV_per_atom": -0.481, "structure_is_from": "the Materials Project"}], "energy_above_that_mixture_meV_per_atom": 68}, "structure": {"cell": {"a": 5.584, "c": 22.158}, "sites": [["La", "2b", "1/3", "2/3", -0.0001], ["Al", "2a", 0, 0, 0.0149], ["Al", "2a", 0, 0, 0.2513], ["Al", "2b", "1/3", "2/3", 0.2781], ["Al", "2b", "1/3", "2/3", 0.4416], ["Al", "2b", "1/3", "2/3", 0.5612], ["Al", "2b", "1/3", "2/3", 0.7244], ["Al", "6c", 0.1673, 0.8327, 0.8593], ["Al", "6c", 0.1692, 0.8308, 0.1438], ["O", "2a", 0, 0, 0.1019], ["O", "2a", 0, 0, 0.3968], ["O", "2b", "1/3", "2/3", 0.1956], ["O", "2b", "1/3", "2/3", 0.8069], ["O", "6c", 0.1545, 0.8455, 0.6985], ["O", "6c", 0.1557, 0.8443, 0.3023], ["O", "6c", 0.1815, 0.8185, 0.5022], ["O", "6c", 0.4968, 0.5032, 0.1028], ["O", "6c", 0.4969, 0.5031, 0.9002]], "relaxed_in": "r²SCAN", "before_relaxation": {"source": "a calculated one from the Materials Project", "space_group": "P6_3mc", "cell": {"a": 5.646, "c": 22.299}, "sites": [["La", "2b", "1/3", "2/3", 0], ["Al", "2a", 0, 0, 0.0115], ["Al", "2a", 0, 0, 0.2515], ["Al", "2b", "1/3", "2/3", 0.2779], ["Al", "2b", "1/3", "2/3", 0.4414], ["Al", "2b", "1/3", "2/3", 0.5616], ["Al", "2b", "1/3", "2/3", 0.7252], ["Al", "6c", 0.1671, 0.8329, 0.8602], ["Al", "6c", 0.1688, 0.8312, 0.1434], ["O", "2a", 0, 0, 0.1001], ["O", "2a", 0, 0, 0.3998], ["O", "2b", "1/3", "2/3", 0.1948], ["O", "2b", "1/3", "2/3", 0.8083], ["O", "6c", 0.1543, 0.8457, 0.698], ["O", "6c", 0.1553, 0.8447, 0.3038], ["O", "6c", 0.1815, 0.8185, 0.5022], ["O", "6c", 0.4954, 0.5046, 0.1012], ["O", "6c", 0.4958, 0.5042, 0.9019]]}}, "notes_on_the_results": {"notes": ["A learned potential took the relaxation's first steps, and DFT finished it. Its relaxation looked for no distortion of lower symmetry, except any that an order of spins or orbitals brings. A separate calculation of its harmonic phonons, in the same method, gave an imaginary mode. That may mean that the crystal would distort at 0 K, but in a metal or a magnet it can also be only an error of that calculation. These values are for the structure as given.", "Another state ties with parallel spins, which are shown by convention.", "Through its 12 O, La shares faces with 6 Al, edges with 9 Al, and corners with 6 La. Through its 4 to 6 O, each Al shares faces with 0 to 3 La and 0 to 1 Al, edges with 0 to 3 La and 0 to 6 Al, and corners with 6 to 12 Al (Al–O–Al 117 to 147°).", "The magnetic order is undecided, since the lowest states are too close to rank with confidence.", "A distortion to a lower symmetry strains the crystal by up to 0.6% and shifts atoms by up to 0.08 Å, which is averaged out in the structure that is given. Before that averaging, La has 12 O at 2.71 to 2.84 Å.", "Its Fermi level lies about 0.8 eV above a gap of about 5.7 eV, with 2 electrons between them for every 64 atoms."]}, "run_times": {"relaxation_and_ground_state": ["The learned potential PET-MAD, first guess at the structure, which DFT may not use (64 atoms): 18 s on 4 vCPUs (Intel Xeon).", "r²SCAN single point, 21 runs: from 19 s (64 atoms, 72 k-points, light settings) to 12 min (128 atoms, 200 k-points, spin-polarised) on 16 vCPUs (AMD EPYC), summing to 46 min.", "r²SCAN single point (128 atoms, 200 k-points, spin-polarised): 7.1 min on 32 vCPUs (AMD EPYC).", "r²SCAN relaxation, 7 runs (spin-polarised): from 90 s (64 atoms, 98 k-points, 6 steps) to 14 min (128 atoms, 48 k-points, 12 steps) on 16 vCPUs, summing to 59 min.", "r²SCAN single point (128 atoms, 36 k-points, spin-polarised, light settings): 1.8 min on 16 vCPUs (AMD EPYC).", "r²SCAN single point (128 atoms, 162 k-points, spin-polarised): 74 min on 32 vCPUs (Intel Xeon).", "r²SCAN single point with band energies (64 atoms, 168 k-points, bands at 106 k-points, spin-polarised): 6.4 min on 16 vCPUs (AMD EPYC).", "Together these used 73 vCPU-hours."]}}